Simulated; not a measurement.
{"formula": "Pd8Ga2P", "space_group": "C2/m", "property": "relaxed structure and formation energy", "method": {"name": "r²SCAN", "program": "dft", "known_error": "On alloys and other crystals with few anions or none in our tests, it missed measured formation enthalpies by 0.05 eV per atom and volumes by 1.5% on average. Its competing phases and elements may have used any of our builds. Put on one zero, their energies agreed within 0.13 meV per atom in nine of ten, but about one magnetic run in fifty ended in another state."}, "notes": ["A learned potential took the relaxation's first steps, and DFT finished it. No distortion of lower symmetry was looked for, except any that an order of spins or orbitals brings, so the crystal may be unstable against one.", "The hull is built from a list of measured and predicted phases of these elements, in the same method. Most of those were relaxed by a learned potential and then loosely by DFT, which in a few left the potential's cell as it was.", "In our tests the cohesive energies of 22 transition metals missed by 0.4 eV per atom on average, and a compound carries its elements' errors in proportion.", "The states at the Fermi level are averaged over about 0.1 eV.", "A label such as Pd1 counts that element's sites, in the structure's order.", "Our list of phases has no other structure of this formula, so none was compared."], "values": {"formation_energy_eV_per_atom": -0.533, "energy_above_hull_meV_per_atom": 24, "cohesive_energy_eV_per_atom": 4.34, "band_gap_eV": 0.0, "states_at_fermi_level_per_eV_per_atom": 0.3, "unenhanced_sommerfeld_coefficient_mJ_per_K2_per_mol_of_atoms": 0.7, "density_g_per_cm3": 10.39, "volume_Å3_per_atom": 14.84, "magnetic_order": "none", "dimensions_of_bonding": 3, "is_polar": false, "nearest_neighbours_Å": {"Pd–P": 2.34, "Pd–Ga": 2.47}, "neighbours": {"Pd1": "1 P at 2.37 Å, 2 Ga at 2.70 Å and 9 Pd at 2.76 to 3.21 Å", "Pd2": "1 P at 2.34 Å, 3 Ga (2 at 2.56 and 1 at 2.65 Å) and 7 Pd at 2.75 to 2.86 Å", "Pd3": "4 Ga (1 at 2.47, 2 at 2.62 and 1 at 3.05 Å) and 8 Pd at 2.75 to 2.95 Å", "Pd4": "2 P at 2.47 Å, 1 Ga at 2.54 Å and 8 Pd (6 at 2.76 to 2.83 and 2 at 3.21 Å)", "Ga": "10 Pd (9 at 2.47 to 2.70 and 1 at 3.05 Å)", "P": "8 Pd (2 at 2.34, 2 at 2.37 and 4 at 2.47 Å) [PPd₈ cube]"}, "shortest_distances_of_other_pairs_Å": {"Ga–Ga": 3.74}, "lowest_mixture_of_other_formulas": [{"formula": "Pd5GaP", "space_group": "P4/mmm", "share_of_atoms": 0.566, "formation_energy_eV_per_atom": -0.585, "structure_is_from": "the Materials Project"}, {"formula": "Pd13Ga5", "space_group": "C2/m", "share_of_atoms": 0.364, "formation_energy_eV_per_atom": -0.558, "structure_is_from": "the Materials Project"}, {"formula": "Pd6P", "space_group": "P2_1/c", "share_of_atoms": 0.071, "formation_energy_eV_per_atom": -0.331, "structure_is_from": "the Materials Project"}], "energy_above_that_mixture_meV_per_atom": 24}, "structure": {"cell": {"a": 15.275, "b": 4.101, "c": 5.444, "beta": 106.76}, "sites": [["Pd", "4i", 0.098, 0, 0.4262], ["Pd", "4i", 0.149, 0, 0.9612], ["Pd", "4i", 0.2861, 0, 0.6983], ["Pd", "4i", 0.4775, 0, 0.2286], ["Ga", "4i", 0.3173, 0, 0.2773], ["P", "2a", 0, 0, 0]], "relaxed_in": "r²SCAN", "before_relaxation": {"source": "a calculated one from the Alexandria database", "space_group": "C2/m", "cell": {"a": 15.282, "b": 4.162, "c": 5.504, "beta": 106.92}, "sites": [["Pd", "4i", 0.0982, 0, 0.427], ["Pd", "4i", 0.1492, 0, 0.9603], ["Pd", "4i", 0.2879, 0, 0.7006], ["Pd", "4i", 0.4785, 0, 0.2283], ["Ga", "4i", 0.3176, 0, 0.278], ["P", "2a", 0, 0, 0]]}}, "notes_on_the_results": {"notes": ["The formation energy is relative to fcc Pd (ferromagnetic in r²SCAN, unlike the real metal; the moments lower that metal by about 10 meV per Pd atom), α-Ga and black P (measured enthalpies usually start from red P or else from white P, which lies higher).", "The relaxed crystal is itself among the listed phases, one from Alexandria.", "No lower state came from starting with parallel spins."]}, "run_times": {"relaxation_and_ground_state": ["The learned potential PET-MAD, first guess at the structure, which DFT may not use (11 atoms): 18 s on 4 vCPUs (AMD EPYC).", "r²SCAN single point, 2 runs (11 atoms): 22 s (200 k-points, light settings) and 26 s (72 k-points, spin-polarised) on 4 vCPUs (Intel Xeon).", "r²SCAN single point, 3 runs (11 atoms): from 9 s (200 k-points, spin-polarised, light settings) to 16 s (576 k-points) on 16 vCPUs (Intel Xeon), summing to 38 s.", "r²SCAN relaxation (11 atoms, 243 k-points, 7 steps): 21 s on 16 vCPUs (Intel Xeon).", "r²SCAN single point with band energies (11 atoms, 280 k-points, bands at 372 k-points): 22 s on 16 vCPUs (Intel Xeon).", "Together these used 26 vCPU-minutes."]}}